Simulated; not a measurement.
{"formula": "PbUO4", "space_group": "Pbcm", "property": "infrared spectrum", "method": {"name": "r²SCAN, from the harmonic vibrations at Γ and the Born charges", "program": "dft", "known_error": "In our tests of r²SCAN on 200 measured infrared and Raman lines of 41 crystals, half of the frequencies were within 1.6% and nine in ten within 7%, soft ones worst, but no intensity was compared with a measurement."}, "notes": ["By symmetry, the optical modes are 8Ag + 9B1g + 7B2g + 6B3g, seen in Raman spectra alone; 9B1u + 11B2u + 10B3u, seen in infrared spectra alone; and 9Au, seen in neither.", "Only a few kinds of bond are examined in naming a mode's motion, so it may also stretch others.", "The lines are at their harmonic, transverse frequencies. Stability away from Γ wasn't calculated. Intensities are areas, averaged over directions and for a mole of the formula as it's written. A relative one has the largest as 100, and is null where symmetry forbids the line. Brackets give the direction of the field that is absorbed. Only the main shares of the kinetic energy are given.", "In our test on UO₂F₂, two programs' U–O stretches differed by 5 to 7%.", "The values leave out spin–orbit coupling.", "The remaining notes are on the crystal's structure and ground state.", "Where empty 5f levels set the gap, that in r²SCAN can be far narrower than a hybrid functional's, and we haven't tested it against measurement.", "With spin–orbit coupling a gap in r²SCAN is usually too narrow, so it needn't be nearer the real one than the gap without."], "caution": "Some of these results are doubtful; see the notes after them.", "values": {"infrared_active_lines": 30, "strongest_line_cm-1": 676, "its_intensity_km_per_mol": 1462, "total_intensity_km_per_mol": 7117, "highest_polar_longitudinal_frequency_cm-1": 793, "lines": [{"frequency_cm-1": 36, "symmetry": "B2g", "relative_intensity": null, "raman_active": true, "kinetic_energy": "Pb 99%"}, {"frequency_cm-1": 39, "symmetry": "B1u (∥ c)", "relative_intensity": 7, "raman_active": false, "kinetic_energy": "Pb 50%, U 31%, O 18%"}, {"frequency_cm-1": 47, "symmetry": "Au", "relative_intensity": null, "raman_active": false, "kinetic_energy": "Pb 84%"}, {"frequency_cm-1": 47, "symmetry": "B2u (∥ b)", "relative_intensity": 0, "raman_active": false, "kinetic_energy": "Pb 73%, U 19%"}, {"frequency_cm-1": 49, "symmetry": "B1g", "relative_intensity": null, "raman_active": true, "kinetic_energy": "O 56%, Pb 44%"}, {"frequency_cm-1": 55, "symmetry": "Ag", "relative_intensity": null, "raman_active": true, "kinetic_energy": "Pb 100%"}, {"frequency_cm-1": 63, "symmetry": "B3g", "relative_intensity": null, "raman_active": true, "kinetic_energy": "Pb 96%"}, {"frequency_cm-1": 68, "symmetry": "B2u (∥ b)", "relative_intensity": 3, "raman_active": false, "kinetic_energy": "Pb 65%, U 26%"}, {"frequency_cm-1": 68, "symmetry": "Au", "relative_intensity": null, "raman_active": false, "kinetic_energy": "U 72%, O 21%"}, {"frequency_cm-1": 69, "symmetry": "Ag", "relative_intensity": null, "raman_active": true, "kinetic_energy": "Pb 98%"}, {"frequency_cm-1": 71, "symmetry": "B3u (∥ a)", "relative_intensity": 0, "raman_active": false, "kinetic_energy": "Pb 92%"}, {"frequency_cm-1": 73, "symmetry": "B1u (∥ c)", "relative_intensity": 0, "raman_active": false, "kinetic_energy": "U 82%"}, {"frequency_cm-1": 76, "symmetry": "B1g", "relative_intensity": null, "raman_active": true, "kinetic_energy": "Pb 90%"}, {"frequency_cm-1": 86, "symmetry": "Au", "relative_intensity": null, "raman_active": false, "kinetic_energy": "U 79%, O 17%"}, {"frequency_cm-1": 86, "symmetry": "B1g", "relative_intensity": null, "raman_active": true, "kinetic_energy": "Pb 59%, O 41%"}, {"frequency_cm-1": 94, "symmetry": "B2u (∥ b)", "relative_intensity": 3, "raman_active": false, "kinetic_energy": "U 68%, O 21%"}, {"frequency_cm-1": 96, "symmetry": "B1u (∥ c)", "relative_intensity": 0, "raman_active": false, "kinetic_energy": "U 75%, O 24%"}, {"frequency_cm-1": 96, "symmetry": "B3u (∥ a)", "relative_intensity": 16, "raman_active": false, "kinetic_energy": "Pb 55%, U 26%, O 19%"}, {"frequency_cm-1": 125, "symmetry": "B2g", "relative_intensity": null, "raman_active": true, "kinetic_energy": "O 99%"}, {"frequency_cm-1": 153, "symmetry": "B3u (∥ a)", "relative_intensity": 1, "raman_active": false, "kinetic_energy": "U 74%, O 23%"}, {"frequency_cm-1": 155, "symmetry": "B2u (∥ b)", "relative_intensity": 0, "raman_active": false, "kinetic_energy": "U 65%, O 26%"}, {"frequency_cm-1": 157, "symmetry": "Au", "relative_intensity": null, "raman_active": false, "kinetic_energy": "U 78%, O 21%"}, {"frequency_cm-1": 174, "symmetry": "B3u (∥ a)", "relative_intensity": 0, "raman_active": false, "kinetic_energy": "U 81%"}, {"frequency_cm-1": 185, "symmetry": "B1g", "relative_intensity": null, "raman_active": true, "kinetic_energy": "O 98%"}, {"frequency_cm-1": 193, "symmetry": "B1u (∥ c)", "relative_intensity": 9, "raman_active": false, "kinetic_energy": "O 83%, U 16%"}, {"frequency_cm-1": 195, "symmetry": "B3g", "relative_intensity": null, "raman_active": true, "kinetic_energy": "O 99%"}, {"frequency_cm-1": 204, "symmetry": "Ag", "relative_intensity": null, "raman_active": true, "kinetic_energy": "O 100%"}, {"frequency_cm-1": 205, "symmetry": "B2g", "relative_intensity": null, "raman_active": true, "kinetic_energy": "O 100%"}, {"frequency_cm-1": 209, "symmetry": "B2u (∥ b)", "relative_intensity": 2, "raman_active": false, "kinetic_energy": "O 95%"}, {"frequency_cm-1": 215, "symmetry": "B3g", "relative_intensity": null, "raman_active": true, "kinetic_energy": "O 100%"}, {"frequency_cm-1": 217, "symmetry": "B3u (∥ a)", "relative_intensity": 0, "raman_active": false, "kinetic_energy": "O 85%"}, {"frequency_cm-1": 219, "symmetry": "B1u (∥ c)", "relative_intensity": 16, "raman_active": false, "kinetic_energy": "O 86%"}, {"frequency_cm-1": 220, "symmetry": "B2u (∥ b)", "relative_intensity": 36, "raman_active": false, "kinetic_energy": "O 80%, U 20%"}, {"frequency_cm-1": 223, "symmetry": "Ag", "relative_intensity": null, "raman_active": true, "kinetic_energy": "O 100%"}, {"frequency_cm-1": 228, "symmetry": "Au", "relative_intensity": null, "raman_active": false, "kinetic_energy": "O 83%, U 15%"}, {"frequency_cm-1": 231, "symmetry": "B2u (∥ b)", "relative_intensity": 0, "raman_active": false, "kinetic_energy": "O 86%"}, {"frequency_cm-1": 236, "symmetry": "B2g", "relative_intensity": null, "raman_active": true, "kinetic_energy": "O 100%"}, {"frequency_cm-1": 241, "symmetry": "B1u (∥ c)", "relative_intensity": 7, "raman_active": false, "kinetic_energy": "O 84%, U 15%"}, {"frequency_cm-1": 245, "symmetry": "B1g", "relative_intensity": null, "raman_active": true, "kinetic_energy": "O 100%"}, {"frequency_cm-1": 257, "symmetry": "Ag", "relative_intensity": null, "raman_active": true, "kinetic_energy": "O 99%"}, {"frequency_cm-1": 280, "symmetry": "Au", "relative_intensity": null, "raman_active": false, "kinetic_energy": "O 91%"}, {"frequency_cm-1": 281, "symmetry": "B1g", "relative_intensity": null, "raman_active": true, "kinetic_energy": "O 99%"}, {"frequency_cm-1": 282, "symmetry": "B2u (∥ b)", "relative_intensity": 4, "raman_active": false, "kinetic_energy": "O 94%"}, {"frequency_cm-1": 283, "symmetry": "B3u (∥ a)", "relative_intensity": 0, "raman_active": false, "kinetic_energy": "O 94%"}, {"frequency_cm-1": 290, "symmetry": "B2g", "relative_intensity": null, "raman_active": true, "kinetic_energy": "O 100%", "motion": "stretches U–O"}, {"frequency_cm-1": 301, "symmetry": "B3u (∥ a)", "relative_intensity": 3, "raman_active": false, "kinetic_energy": "O 98%"}, {"frequency_cm-1": 329, "symmetry": "Ag", "relative_intensity": null, "raman_active": true, "kinetic_energy": "O 100%"}, {"frequency_cm-1": 329, "symmetry": "B3u (∥ a)", "relative_intensity": 24, "raman_active": false, "kinetic_energy": "O 84%, U 16%"}, {"frequency_cm-1": 334, "symmetry": "Au", "relative_intensity": null, "raman_active": false, "kinetic_energy": "O 79%, U 20%"}, {"frequency_cm-1": 350, "symmetry": "B3g", "relative_intensity": null, "raman_active": true, "kinetic_energy": "O 99%"}, {"frequency_cm-1": 363, "symmetry": "Ag", "relative_intensity": null, "raman_active": true, "kinetic_energy": "O 100%"}, {"frequency_cm-1": 365, "symmetry": "B2u (∥ b)", "relative_intensity": 4, "raman_active": false, "kinetic_energy": "O 85%, U 15%"}, {"frequency_cm-1": 371, "symmetry": "B1g", "relative_intensity": null, "raman_active": true, "kinetic_energy": "O 99%"}, {"frequency_cm-1": 379, "symmetry": "B3u (∥ a)", "relative_intensity": 8, "raman_active": false, "kinetic_energy": "O 81%, U 18%"}, {"frequency_cm-1": 408, "symmetry": "B1u (∥ c)", "relative_intensity": 17, "raman_active": false, "kinetic_energy": "O 96%", "motion": "stretches U–O"}, {"frequency_cm-1": 413, "symmetry": "B2u (∥ b)", "relative_intensity": 98, "raman_active": false, "kinetic_energy": "O 97%", "motion": "stretches U–O"}, {"frequency_cm-1": 424, "symmetry": "Au", "relative_intensity": null, "raman_active": false, "kinetic_energy": "O 97%", "motion": "stretches U–O"}, {"frequency_cm-1": 425, "symmetry": "B1u (∥ c)", "relative_intensity": 65, "raman_active": false, "kinetic_energy": "O 97%", "motion": "stretches U–O"}, {"frequency_cm-1": 427, "symmetry": "B1g", "relative_intensity": null, "raman_active": true, "kinetic_energy": "O 98%", "motion": "stretches U–O"}, {"frequency_cm-1": 443, "symmetry": "B3g", "relative_intensity": null, "raman_active": true, "kinetic_energy": "O 98%", "motion": "stretches U–O"}, {"frequency_cm-1": 464, "symmetry": "B2g", "relative_intensity": null, "raman_active": true, "kinetic_energy": "O 100%", "motion": "stretches U–O"}, {"frequency_cm-1": 617, "symmetry": "B1u (∥ c)", "relative_intensity": 33, "raman_active": false, "kinetic_energy": "O 87%", "motion": "stretches U–O"}, {"frequency_cm-1": 646, "symmetry": "Au", "relative_intensity": null, "raman_active": false, "kinetic_energy": "O 86%", "motion": "stretches U–O"}, {"frequency_cm-1": 676, "symmetry": "B3u (∥ a)", "relative_intensity": 100, "raman_active": false, "kinetic_energy": "O 87%", "motion": "stretches U–O"}, {"frequency_cm-1": 693, "symmetry": "B2u (∥ b)", "relative_intensity": 26, "raman_active": false, "kinetic_energy": "O 88%", "motion": "stretches U–O"}, {"frequency_cm-1": 698, "symmetry": "Ag", "relative_intensity": null, "raman_active": true, "kinetic_energy": "O 100%", "motion": "stretches U–O"}, {"frequency_cm-1": 718, "symmetry": "B3g", "relative_intensity": null, "raman_active": true, "kinetic_energy": "O 100%", "motion": "stretches U–O"}, {"frequency_cm-1": 732, "symmetry": "B1g", "relative_intensity": null, "raman_active": true, "kinetic_energy": "O 100%", "motion": "stretches U–O"}, {"frequency_cm-1": 743, "symmetry": "B2g", "relative_intensity": null, "raman_active": true, "kinetic_energy": "O 100%", "motion": "stretches U–O"}]}, "structure": {"cell": {"a": 5.586, "b": 7.98, "c": 8.248}, "sites": [["Pb", "4d", 0.4947, 0.2049, 0.25], ["U", "4a", 0, 0, 0], ["O", "4c", 0.8425, 0.25, 0], ["O", "4d", 0.1357, 0.0395, 0.25], ["O", "8e", 0.2963, 0.0863, 0.5782]], "relaxed_in": "r²SCAN", "starting_structure": "a calculated one from the Materials Project"}, "ground_state": {"method": "r²SCAN", "program": "dft", "energy_above_hull_meV_per_atom": 0, "magnetic_order": "none"}, "notes_on_the_results": {"notes": ["The second strongest line, at 413 cm⁻¹, is 98% as strong as the strongest, so a small error could make them change places.", "The Born charges, as means over directions and each element's atoms, are 3.64 for Pb, 6.48 for U and −2.53 for O. A line's dipole needn't follow from the mean Born charges, since their principal values run from −5.03 to −1.04 for O."]}, "run_times": {"this_property": ["r²SCAN DFPT Γ-point phonons, permittivity and Born charges with their ground state (24 atoms, 48 k-points, 192-point k-mesh for the field's response in a reduced basis): 17 min on 16 vCPUs (AMD EPYC)."]}}